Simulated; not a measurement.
{"material": "Fm-3m Co₂MnSn(110) on Im-3m Cr(110)", "family": "joints between two conductors", "design": {"substrate": "Cr", "film": "Co2MnSn", "fit": 1}, "method": "One abrupt interface between two stoichiometric slabs in vacuum, at 0 K, with the film strained to the substrate. Indices are on the axes of each space group's standard setting. Each crystal was relaxed beforehand in r²SCAN+rVV10 in VASP. The learned potential PET-MAD ranked its faces and endings, and with D3 chose the arrangement, and but for magnetic metals and some other magnets set the film's thinning and inner displacements and each slab's far face, which DFT holds as they are. r²SCAN+rVV10 in our DFT code (PAW, 480 eV, dipole correction) relaxed up to 6 Å on each side of the interface, and the same atoms of each slab alone, for up to three pairs of endings. The values are those of the pair with the highest work of separation less the cost of its two cuts, which is the potential's less what the bare slabs gain in DFT.", "check_against_measurements": {"summary": "The works were compared with published values for 30 pairs. The 6 pairs of solid elements, whose values rest on estimated surface energies, were 0.27 J/m² off (root mean square), but the 24 of a metal on a carbide, nitride or boride, mostly measured as liquid drops and then raised by 28% (the median by which the solid metals' calculated surface energies exceed their liquids' measured surface tensions), were 1.3 J/m² too high on average, and their differences hardly beat predicting none (1.15 against 1.26 J/m²). The work functions of 41 faces, nearly all of elements, were 0.31 eV off, and 0.11 eV too low on average. Works between other compounds, and the distance, are unchecked. About a fifth of the library was added after this comparison: most of its magnets, ordered alloys and semimetals, every crystal of over 24 atoms, and those with Pr, Nd or a noble gas.", "properties": {"work of separation": {"bar": "missed, with an error in a change of 1.18 J/m², against a bar of 0.45 and 1.44 for predicting no change", "least_change_taken_as_resolved": "1.45 J/m²"}, "contact potential": {"bar": "missed, with an error in a change of 0.41 eV, against a bar of 0.30 and 0.82 for predicting no change", "least_change_taken_as_resolved": "0.45 eV"}}}, "warnings": ["r²SCAN makes chromium's moments several times too large, and its real order is a spin-density wave, so these values needn't be real chromium's.", "r²SCAN often makes a magnetic metal's moments too large, as it may Co₂MnSn's.", "Only one relative direction of the two magnets' spins was tried.", "Chromium's calculated lattice constant is 2.3% over the measured one, so the strains aren't real chromium's.", "Nothing tests how far the two crystals would react in time, or whether this interface could be grown. Other faces, endings or oxygen contents can give very different values."], "substrate": {"formula": "Cr", "space_group": "Im-3m", "lattice_lengths_A": [2.951, 2.951, 2.951], "face": "(110)", "cells_in_the_ending": 1, "outer_planes_before_relaxing": "Cr₂, Cr₂ at 2.1 Å", "space_group_note": "The group is that without the spins. The cell was relaxed in a magnetic order of lower symmetry.", "bare_work_function_eV": 4.8}, "film": {"formula": "Co2MnSn", "space_group": "Fm-3m", "lattice_lengths_A": [5.935, 5.935, 5.935], "face": "(110)", "cells_in_the_ending": 1, "outer_planes_before_relaxing": "Co₂MnSn, Co₂MnSn at 2.1 Å", "on_the_relaxed_bare_face": "each element's outermost atom lies at a depth of 0.0 Å for Sn, 0.1 Å for Co and 0.2 Å for Mn", "note": "The lattice lengths are the unstrained crystal's, and the bare levels the strained film's.", "bare_work_function_eV": 4.57}, "fit": "1 cell of Co₂MnSn(110) on 2 of Cr(110), with [1-10] along [1-10], in 24.6 Å² and 48 atoms; the film is strained by −0.6% and −0.6% in the plane and +0.6% along its normal", "values": {"work_of_separation_J_per_m2": 4.87, "shortest_distance_across_A": 2.48, "contact_potential_eV": -0.23}, "standard_errors": {}, "definitions": {"work_of_separation_J_per_m2": "The energy to part the interface into two relaxed slabs, with the film still strained.", "shortest_distance_across_A": "The shortest distance between an atom of the substrate and one of the film.", "contact_potential_eV": "The film's work function less the substrate's, on the bare faces that join."}, "search": ["the learned potential PET-MAD, with D3's dispersion, relaxed 32 placings, and has a work of separation of 5.76 J/m² for this one", "Cr ends, before relaxing and in one cell of its face, in Cr₂, Cr₂ at 2.1 Å", "Co₂MnSn ends, before relaxing and in one cell of its face, in Co₂MnSn, Co₂MnSn at 2.1 Å", "the potential has no spin, and was given V in place of Cr, Ni in place of Co and Cr in place of Mn", "in the search, magnetic Cr kept its bulk's structure throughout", "in the search, magnetic Co₂MnSn kept its bulk's structure throughout"], "other_endings": [], "bonding": "shortest distance across 2.48 Å (Co–Cr, the film's atom first); contacts within 1.17 times their covalent radii and 0.7 Å of both atoms' shortest: Co–Cr 32.5 per nm² at 2.48–2.95 Å, Mn–Cr 16.2 per nm² at 2.62–2.98 Å, Sn–Cr 16.2 per nm² at 2.72–3.04 Å", "magnetism": ["bulk Cr is antiferromagnetic, with 2.7 µB on Cr, which came lowest from 3 collinear starts in VASP's r²SCAN before it was relaxed, by 293 meV for each magnetic atom; longer and non-collinear orders weren't tried, and the real crystal's may differ", "in our DFT code's spheres, which differ from VASP's, its magnetic atoms nearest the interface have 2.3 to 2.6 µB on Cr, against 3.0 µB on Cr at the bare face; inside the slab they have 2.5 µB on Cr", "Cr's cells are counted as magnetic ones, and its slab's moments needn't cancel", "bulk Co₂MnSn is ferromagnetic, with 1.0 µB on Co and 3.4 µB on Mn and 5.2 µB for each formula unit, which came lowest from 10 collinear starts in VASP's r²SCAN before it was relaxed, by 96 meV for each magnetic atom; longer and non-collinear orders weren't tried, and the real crystal's may differ", "in our DFT code's spheres, which differ from VASP's, its magnetic atoms nearest the interface have 1.2 µB on Co and 3.3 µB on Mn, against 1.6 µB on Co and 3.6 µB on Mn at the bare face; inside the slab they have 1.1 µB on Co and 3.4 µB on Mn", "with spins started as in the bulk, the joined cell has 32.6 µB, and its parts 34.9"], "moments_of_the_structures_atoms_bohr_magnetons": [3.01, -3.01, 2.53, -2.53, 2.49, -2.49, 2.47, -2.47, 2.37, -2.47, 2.32, -2.57, 3.01, -3.01, 2.53, -2.53, 2.49, -2.49, 2.47, -2.47, 2.42, -2.47, 2.43, -2.57, 1.57, 1.57, 3.72, -0.06, 1.12, 1.12, 3.4, -0.05, 1.07, 1.07, 3.37, -0.06, 1.05, 1.05, 3.33, -0.06, 1.14, 1.14, 3.43, -0.05, 1.23, 1.23, 3.33, -0.03], "structure": {"cell_A": [[0.0, 4.173, 0.0], [-5.902, 0.0, 0.0], [0.0, 0.0, 38.4]], "symbols": "Cr Cr Cr Cr Cr Cr Cr Cr Cr Cr Cr Cr Cr Cr Cr Cr Cr Cr Cr Cr Cr Cr Cr Cr Co Co Mn Sn Co Co Mn Sn Co Co Mn Sn Co Co Mn Sn Co Co Mn Sn Co Co Mn Sn", "substrate_atoms": 24, "positions_from_the_learned_potential_A": [[-2.95, 2.09, 7.66], [-1.48, 0.0, 7.66], [-2.95, 0.0, 9.74], [-1.48, 2.09, 9.74], [-2.95, 2.09, 11.83], [-1.48, 0.0, 11.83], [-2.95, 0.0, 13.92], [-1.48, 2.09, 13.92], [-2.95, 2.09, 16.0], [-1.48, 0.0, 16.0], [-2.95, 0.0, 18.09], [-1.48, 2.09, 18.09], [0.0, 2.09, 7.66], [-4.43, 0.0, 7.66], [0.0, 0.0, 9.74], [-4.43, 2.09, 9.74], [0.0, 2.09, 11.83], [-4.43, 0.0, 11.83], [0.0, 0.0, 13.92], [-4.43, 2.09, 13.92], [0.0, 2.09, 16.0], [-4.43, 0.0, 16.0], [0.0, 0.0, 18.09], [-4.43, 2.09, 18.09], [-4.43, 2.09, 30.74], [-1.48, 2.09, 30.74], [-0.0, 0.01, 30.74], [-2.95, 0.01, 30.74], [-1.48, 0.01, 28.63], [-4.43, 0.01, 28.63], [-2.95, 2.09, 28.63], [-0.0, 2.09, 28.63], [-4.43, 2.09, 26.52], [-1.48, 2.09, 26.52], [-0.0, 0.01, 26.52], [-2.95, 0.01, 26.52], [-1.48, 0.01, 24.41], [-4.43, 0.01, 24.41], [-2.95, 2.09, 24.41], [-0.0, 2.09, 24.41], [-4.43, 2.09, 22.3], [-1.48, 2.09, 22.3], [-0.0, 0.01, 22.3], [-2.95, 0.01, 22.3], [-1.48, 0.01, 20.18], [-4.43, 0.01, 20.18], [-2.95, 2.09, 20.18], [-0.0, 2.09, 20.18]], "relaxed_positions_A": [[-2.95, 2.09, 7.66], [-1.48, 0.0, 7.66], [-2.95, 0.0, 9.74], [-1.48, 2.09, 9.74], [-2.95, 2.09, 11.83], [-1.48, 0.0, 11.83], [-2.95, 0.0, 13.91], [-1.47, 2.09, 13.91], [-2.95, 2.09, 15.99], [-1.47, 0.0, 16.0], [-2.95, 0.0, 18.1], [-1.51, 2.09, 18.03], [0.0, 2.09, 7.66], [-4.43, 0.0, 7.66], [0.0, 0.0, 9.74], [-4.43, 2.09, 9.74], [0.0, 2.09, 11.83], [-4.43, 0.0, 11.83], [-0.0, 0.0, 13.91], [-4.43, 2.09, 13.91], [-0.0, 2.09, 15.99], [-4.43, 0.0, 16.0], [-0.0, 0.0, 18.1], [-4.4, 2.09, 18.03], [-4.43, 2.09, 30.76], [-1.48, 2.09, 30.76], [-0.0, 0.0, 30.76], [-2.95, 0.0, 30.76], [-1.48, 0.0, 28.64], [-4.43, 0.0, 28.64], [-2.95, 2.09, 28.64], [-0.0, 2.09, 28.64], [-4.43, 2.09, 26.53], [-1.48, 2.09, 26.53], [-0.0, 0.0, 26.53], [-2.95, 0.0, 26.53], [-1.48, 0.0, 24.42], [-4.42, 0.0, 24.42], [-2.95, 2.09, 24.44], [-0.0, 2.09, 24.44], [-4.41, 2.09, 22.34], [-1.49, 2.09, 22.34], [-0.0, 0.0, 22.33], [-2.95, 0.0, 22.3], [-1.52, 0.0, 20.12], [-4.38, 0.0, 20.12], [-2.95, 2.09, 20.22], [-0.0, 2.09, 20.3]], "largest_force_eV_per_A": 0.028}, "run_times": ["structure search with the learned potential PET-MAD and D3 (48 atoms): 87 s on 16 vCPUs (AMD EPYC).", "r²SCAN+rVV10 relaxation of a slab in our DFT code, 3 runs (24 to 48 atoms): 13 to 516 s each on 16 vCPUs (AMD EPYC, Intel Xeon).", "r²SCAN+rVV10 single point of a slab in our DFT code, 3 runs (24 to 48 atoms): 11 to 518 s each on 16 vCPUs (AMD EPYC, Intel Xeon)."]}